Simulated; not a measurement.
{"formula": "SiC", "space_group": "P3m1", "property": "phonon spectrum", "method": {"name": "harmonic phonons by finite displacements in r²SCAN", "program": "The DFT code for the forces and phonopy 4.13 for the dynamical matrices, with our own scripts for the force constants, their interpolation and the sums", "known_error": "In our tests of r²SCAN on insulators without moments, the highest optical frequency at Γ, without any longitudinal shift, was typically 1.3% from the measured one (91 crystals) and the entropy at 298 K 1.2% (62), with nine in ten within about 6 and 4%, but one soft polar mode was 30% too low. Those tests had phonopy's usual interpolation, and not this one, which hasn't been tested against measurement. It's least sure for the softest sound waves, which it can make too stiff or too soft, and so for the displacements, above all in layers, chains or molecules."}, "notes": ["The force constants are from frozen waves at 8 distinct wavevectors, on a superlattice that is at least 10 Å across.", "The LO–TO splitting is from Born charges and ε∞ found by perturbation theory with r²SCAN.", "The optical frequencies at Γ are without the shift of the longitudinal modes.", "The sums over the modes are given whether or not the crystal survives to each temperature, and leave out anharmonicity and thermal expansion.", "An instability between the calculated wavevectors could be missed, as could a weak one to a uniform strain.", "The Debye temperature is that of a Debye spectrum with the same mean frequency, and can lie far from the usual one, which rests on the sound waves.", "The remaining notes are on the crystal's structure and ground state.", "The gap in r²SCAN is typically 20 to 30% too narrow, by our tests."], "structure": {"cell": {"a": 3.079, "c": 35.243}, "sites": [["Si", "1a", 0, 0, 0], ["Si", "1a", 0, 0, 0.143], ["Si", "1a", 0, 0, 0.3572], ["Si", "1a", 0, 0, 0.5714], ["Si", "1a", 0, 0, 0.7143], ["Si", "1b", "1/3", "2/3", 0.0715], ["Si", "1b", "1/3", "2/3", 0.2857], ["Si", "1b", "1/3", "2/3", 0.4286], ["Si", "1b", "1/3", "2/3", 0.6429], ["Si", "1b", "1/3", "2/3", 0.8572], ["Si", "1c", "2/3", "1/3", 0.2143], ["Si", "1c", "2/3", "1/3", 0.5], ["Si", "1c", "2/3", "1/3", 0.7857], ["Si", "1c", "2/3", "1/3", 0.9286], ["C", "1a", 0, 0, 0.0536], ["C", "1a", 0, 0, 0.1965], ["C", "1a", 0, 0, 0.4109], ["C", "1a", 0, 0, 0.6249], ["C", "1a", 0, 0, 0.7679], ["C", "1b", "1/3", "2/3", 0.1252], ["C", "1b", "1/3", "2/3", 0.3392], ["C", "1b", "1/3", "2/3", 0.4822], ["C", "1b", "1/3", "2/3", 0.6966], ["C", "1b", "1/3", "2/3", 0.9109], ["C", "1c", "2/3", "1/3", 0.2679], ["C", "1c", "2/3", "1/3", 0.5536], ["C", "1c", "2/3", "1/3", 0.8392], ["C", "1c", "2/3", "1/3", 0.9822]], "relaxed_in": "r²SCAN", "starting_structure": "a measured one from the Crystallography Open Database"}, "values": {"has_imaginary_modes": false, "highest_frequency_cm-1": 978, "optical_frequencies_at_gamma_cm-1": [69, 69, 69, 69, 126, 126, 129, 129, 132, 132, 182, 182, 183, 183, 221, 221, 223, 223, 246, 247, 248, 248, 252, 252, 266, 266, 266, 266, 272, 272, 358, 359, 455, 458, 535, 540, 595, 595, 617, 769, 769, 770, 770, 770, 770, 771, 771, 778, 778, 780, 780, 782, 782, 787, 787, 788, 788, 791, 793, 793, 794, 794, 798, 798, 798, 798, 800, 800, 845, 857, 857, 882, 885, 912, 914, 938, 940, 956, 960, 970, 970], "highest_longitudinal_frequency_at_gamma_cm-1": 978, "frequencies_at_zone_boundary_cm-1": {"A": [35, 35, 35, 35, 63, 63, 100, 100, 101, 101, 157, 157, 159, 159, 187, 187, 203, 203, 205, 205, 236, 236, 238, 238, 259, 259, 260, 260, 270, 270, 270, 270, 303, 304, 408, 410, 498, 501, 569, 571, 611, 612, 769, 769, 769, 769, 770, 770, 771, 771, 778, 778, 780, 780, 783, 783, 785, 785, 790, 790, 791, 791, 796, 796, 796, 796, 799, 799, 800, 800, 848, 848, 869, 870, 898, 899, 925, 928, 948, 950, 964, 966, 972, 973], "M": [272, 280, 280, 290, 299, 301, 302, 303, 319, 326, 327, 348, 349, 349, 364, 364, 365, 374, 374, 376, 377, 377, 396, 403, 404, 414, 419, 429, 552, 553, 567, 569, 570, 572, 594, 600, 602, 604, 625, 625, 628, 632, 760, 762, 762, 762, 762, 763, 763, 767, 767, 767, 768, 768, 768, 768, 770, 770, 770, 771, 772, 772, 772, 772, 774, 776, 789, 789, 789, 789, 839, 840, 840, 841, 850, 851, 852, 852, 859, 860, 860, 862, 863, 864], "L": [274, 274, 290, 290, 291, 296, 307, 314, 315, 316, 338, 339, 352, 357, 358, 359, 370, 370, 376, 377, 378, 380, 393, 400, 410, 410, 424, 426, 556, 557, 558, 559, 581, 583, 586, 589, 607, 611, 623, 623, 630, 632, 760, 762, 762, 762, 763, 763, 763, 766, 767, 767, 768, 768, 769, 769, 769, 770, 771, 771, 771, 772, 772, 772, 774, 776, 789, 789, 789, 789, 838, 839, 841, 842, 848, 849, 854, 855, 857, 858, 861, 863, 864, 864]}, "dispersion_cm-1": {"(ζ, 0, 0)": {"ζ = 0": [0, 0, 0, 69, 69, 69, 69, 126, 126, 129, 129, 132, 132, 182, 182, 183, 183, 221, 221, 223, 223, 246, 247, 248, 248, 252, 252, 266, 266, 266, 266, 272, 272, 358, 359, 455, 458, 535, 540, 595, 595, 617, 769, 769, 770, 770, 770, 770, 771, 771, 778, 778, 780, 780, 782, 782, 787, 787, 788, 788, 791, 793, 793, 794, 794, 798, 798, 798, 798, 800, 845, 857, 857, 882, 885, 912, 914, 938, 940, 956, 960, 970, 970, 978], "ζ = 1/4*": [209, 214, 222, 223, 225, 226, 251, 254, 254, 263, 283, 284, 305, 306, 309, 310, 328, 330, 340, 340, 344, 353, 356, 357, 374, 374, 401, 402, 412, 414, 429, 429, 437, 448, 449, 480, 480, 511, 516, 543, 544, 556, 767, 768, 769, 769, 771, 771, 771, 774, 776, 776, 777, 778, 778, 779, 780, 781, 782, 783, 783, 785, 787, 788, 788, 788, 789, 792, 793, 795, 859, 863, 863, 874, 875, 892, 893, 911, 912, 926, 927, 936, 936, 939], "ζ = 1/2": [272, 280, 280, 290, 299, 301, 302, 303, 319, 326, 327, 348, 349, 349, 364, 364, 365, 374, 374, 376, 377, 377, 396, 403, 404, 414, 419, 429, 552, 553, 567, 569, 570, 572, 594, 600, 602, 604, 625, 625, 628, 632, 760, 762, 762, 762, 762, 763, 763, 767, 767, 767, 768, 768, 768, 768, 770, 770, 770, 771, 772, 772, 772, 772, 774, 776, 789, 789, 789, 789, 839, 840, 840, 841, 850, 851, 852, 852, 859, 860, 860, 862, 863, 864]}, "(ζ, ζ, 0)": {"ζ = 0": [0, 0, 0, 69, 69, 69, 69, 126, 126, 129, 129, 132, 132, 182, 182, 183, 183, 221, 221, 223, 223, 246, 247, 248, 248, 252, 252, 266, 266, 266, 266, 272, 272, 358, 359, 455, 458, 535, 540, 595, 595, 617, 769, 769, 770, 770, 770, 770, 771, 771, 778, 778, 780, 780, 782, 782, 787, 787, 788, 788, 791, 793, 793, 794, 794, 798, 798, 798, 798, 800, 845, 857, 857, 882, 885, 912, 914, 938, 940, 956, 960, 970, 970, 978], "ζ = 1/3": [337, 338, 338, 339, 351, 359, 359, 361, 362, 367, 379, 380, 383, 384, 441, 447, 448, 451, 451, 457, 460, 464, 467, 470, 472, 472, 474, 478, 527, 527, 527, 528, 545, 546, 546, 547, 547, 548, 564, 564, 564, 564, 742, 742, 743, 743, 754, 755, 755, 756, 758, 758, 758, 759, 761, 761, 766, 768, 768, 768, 768, 769, 769, 771, 771, 771, 813, 813, 813, 814, 845, 845, 845, 846, 861, 861, 862, 862, 864, 864, 864, 864, 865, 865], "ζ = 1/2": [272, 280, 280, 290, 299, 301, 302, 303, 319, 326, 327, 348, 349, 349, 364, 364, 365, 374, 374, 376, 377, 377, 396, 403, 404, 414, 419, 429, 552, 553, 567, 569, 570, 572, 594, 600, 602, 604, 625, 625, 628, 632, 760, 762, 762, 762, 762, 763, 763, 767, 767, 767, 768, 768, 768, 768, 770, 770, 770, 771, 772, 772, 772, 772, 774, 776, 789, 789, 789, 789, 839, 840, 840, 841, 850, 851, 852, 852, 859, 860, 860, 862, 863, 864]}, "(0, 0, ζ)": {"ζ = 0": [0, 0, 0, 69, 69, 69, 69, 126, 126, 129, 129, 132, 132, 182, 182, 183, 183, 221, 221, 223, 223, 246, 247, 248, 248, 252, 252, 266, 266, 266, 266, 272, 272, 358, 359, 455, 458, 535, 540, 595, 595, 617, 769, 769, 770, 770, 770, 770, 771, 771, 778, 778, 780, 780, 782, 782, 787, 787, 788, 788, 793, 793, 794, 794, 798, 798, 798, 798, 800, 800, 845, 857, 857, 882, 885, 912, 914, 938, 940, 956, 960, 970, 970, 973], "ζ = 1/4*": [17, 17, 32, 52, 52, 85, 85, 95, 116, 116, 145, 145, 157, 171, 171, 193, 193, 213, 213, 217, 230, 230, 244, 244, 255, 255, 263, 263, 269, 269, 271, 271, 276, 331, 384, 433, 479, 519, 555, 583, 604, 616, 769, 769, 770, 770, 770, 770, 771, 771, 778, 778, 780, 780, 783, 783, 786, 786, 789, 789, 792, 792, 795, 795, 797, 797, 799, 799, 800, 800, 845, 852, 862, 876, 891, 906, 920, 933, 944, 953, 962, 968, 971, 973], "ζ = 1/2": [35, 35, 35, 35, 63, 63, 100, 100, 101, 101, 157, 157, 159, 159, 187, 187, 203, 203, 205, 205, 236, 236, 238, 238, 259, 259, 260, 260, 270, 270, 270, 270, 303, 304, 408, 410, 498, 501, 569, 571, 611, 612, 769, 769, 769, 769, 770, 770, 771, 771, 778, 778, 780, 780, 783, 783, 785, 785, 790, 790, 791, 791, 796, 796, 796, 796, 799, 799, 800, 800, 848, 848, 869, 870, 898, 899, 925, 928, 948, 950, 964, 966, 972, 973]}}, "density_of_states": {"bin_width_cm-1": 50, "percent_of_modes": [0, 0, 0, 1, 2, 6, 9, 10, 6, 4, 5, 6, 1, 0, 1, 31, 2, 12, 3, 1]}, "mean_frequency_cm-1": 602, "mean_frequency_by_element_cm-1": {"Si": 470, "C": 735}, "debye_temperature_of_the_mean_frequency_K": 1156, "widest_gap_cm-1": 110, "branch_groups": [{"branches": 42, "range_cm-1": [0, 632], "kinetic_energy_percent": {"Si": 84, "C": 16}}, {"branches": 28, "range_cm-1": [742, 814], "kinetic_energy_percent": {"C": 82, "Si": 18}}, {"branches": 14, "range_cm-1": [838, 978], "kinetic_energy_percent": {"C": 87, "Si": 13}}], "zero_point_energy_meV_per_atom": 112.1, "vibrational_free_energy_meV_per_atom": {"50 K": 112, "100 K": 112, "200 K": 110, "298 K": 104, "600 K": 58, "1000 K": -50}, "vibrational_entropy_J_per_K_mol_atoms": {"50 K": 0.1, "100 K": 0.7, "200 K": 3.9, "298 K": 8.1, "600 K": 20.2, "1000 K": 31.6}, "isochoric_heat_capacity_J_per_K_mol_atoms": {"50 K": 0.2, "100 K": 2.1, "200 K": 8.0, "298 K": 13.2, "600 K": 20.7, "1000 K": 23.3}, "isochoric_specific_heat_at_298_K_J_per_g_K": 0.66, "mean_on_site_force_constant_N_per_m": {"Si": 421, "C": 406}, "rms_displacement_along_one_axis_at_298_K_Å": {"Si": 0.049, "C": 0.054}, "rms_displacement_along_one_axis_at_0_K_Å": {"Si": 0.039, "C": 0.047}, "rms_displacement_by_axis_at_298_K_Å": {"Si": {"c": 0.049, "perpendicular to c": 0.049}, "C": {"c": 0.054, "perpendicular to c": 0.054}}}, "measured": ["Measured on SiC (3C, F-43m): Debye temperature 1200 K (300 K).", "Measured on SiC (6H, P63mc): heat capacity 26.8 J/(mol K) (300 K).", "Measured on SiC (phase not stated): heat capacity 26.8 J/(mol K) (ceramic, 298 K, sintered).", "Measured on SiC (phase not stated): heat capacity 26.86 J/(mol K) (298 K).", "Measured on SiC (3C (zinc blende), F-43m): highest zone-centre phonon 797.5 cm⁻¹ (292 K, FTIR reflectance).", "Measured on SiC (3-layer polytype, F-43m): highest zone-centre phonon 795 cm⁻¹ (Raman).", "Measured on SiC (α, P63mc): standard entropy 16.6 J/(mol K), or 8.3 J/(K·mol of atoms) (298 K).", "Measured on SiC (phase not stated): standard entropy 16.61 J/(mol K) (298.15 K).", "Measured on SiC (phase not stated): standard entropy 3.94 cal/(mol K) (298 K).", "Measured on SiC (β, F-43m): zone-centre LO phonon 970 cm⁻¹.", "Measured on SiC (3C, F-43m): zone-centre LO phonon 972 cm⁻¹ (bulk value).", "Measured on SiC (3C, F-43m): zone-centre LO phonon 972.7 cm⁻¹ (single crystal, 298 K, zero-pressure value of fit to pressure-dependent data, Raman scattering)."], "ground_state": {"method": "r²SCAN", "program": "dft", "energy_above_hull_meV_per_atom": 0, "magnetic_order": "none"}, "notes_on_the_results": {"notes": ["For the interpolation, each force constant, apart from the dipoles' part, which is summed by Ewald's method, is shared among its pair's periodic images, with weights that fall as the seventh power of their distance, and the shares are then adjusted to meet Born and Huang's conditions of rotational invariance and zero stress. That leaves the modes at the superlattice's own wavevectors as they were calculated.", "The zone's boundary is listed only where a wave doubles the cell. The softest mode there has 70% of its kinetic energy on Si and 30% on C, and moves the atoms mostly perpendicular to c.", "The dispersion's lines are in the reciprocal axes of the conventional cell, and run from Γ up to the wave that doubles the primitive cell. A point with * is interpolated, which is least sure for the lowest branches, and can make a real mode imaginary, or an imaginary one real. At ζ = 0 the longitudinal modes have their shift for that direction."]}, "run_times": {"this_property": ["r²SCAN single point, 323 runs: from 16 s (28 atoms, 216 k-points) to 4.3 min (168 atoms, 36 k-points) on 16 vCPUs (AMD EPYC), summing to 7.5 h.", "r²SCAN DFPT permittivity and Born charges with their ground state (28 atoms, 64 k-points, further k-points of its own for the field's response): 38 s on 16 vCPUs (AMD EPYC).", "phonopy, phonon spectrum and thermal properties from given force constants (28 atoms): 9 s on 4 vCPUs (AMD EPYC).", "phonopy, phonon spectrum and thermal properties from given force constants (28 atoms): 3.4 min on 1 vCPU (Intel Xeon).", "phonopy, phonon density of states from given force constants (28 atoms): 61 s on 1 vCPU (Intel Xeon).", "phonopy, phonon dispersion from given force constants (28 atoms): 3 s on 1 vCPU (Intel Xeon).", "Together these used 120 vCPU-hours."]}}